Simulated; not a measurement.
{"formula": "GaTi8N4", "space_group": "I4/m", "property": "orbital make-up of the electronic states", "method": {"name": "r²SCAN, with Löwdin's projections of the states", "program": "our DFT code", "known_error": "In our tests on 61 crystals, our DFT code and VASP agreed within 0.05 eV on a centre and 1 point on a share nine times in ten, but another choice of orbitals often changes a share by 10 to 60% of itself, and typically moves a centre by 0.1 eV, or by 0.3 for an early metal's d and 0.7 for a metal's p."}, "notes": ["Our DFT code projects the states on free atoms' orbitals, made orthogonal by Löwdin's method, and our own script averages over energy, so counts and shares are approximate.", "A shell's centre is the mean energy of the middle 80% of its filled states, over all its element's atoms, and its marks are the means around their 10% and 90% points. Its count includes its share of the bonds, so a formally empty shell has one too.", "What a shell has below the lowest energy that is counted, as in the 2s bands of N, O and F, is left out, so its count can be short.", "Energies are from the Fermi level, and states are counted down to −12 eV, or −17 for Ga 4s. A shell may have gaps between its marks, so its centre is a mean and needn't be a level. Weight in a distant band can pull a mark far out, and the centre too.", "Densities of states are of both spins, and are converged to about 5%, except beside narrow peaks and in dips. Those at the Fermi level are averaged over about 0.1 eV, so beside a steep edge they take in its tail.", "The rest of the states lies in shells that aren't named, such as most elements' outer s, or in no orbital, as between the atoms. Most metals' empty p shells aren't projected on, so their neighbours' counts and shares take in part of that weight."], "structure": {"cell": {"a": 10.366, "c": 3.021}, "sites": [["Ga", "2a", 0, 0, 0], ["Ti", "8h", 0.0415, 0.3394, 0], ["Ti", "8h", 0.3161, 0.3537, 0], ["N", "8h", 0.1538, 0.6802, 0]], "relaxed_in": "r²SCAN", "starting_structure": "a calculated one from the Alexandria database"}, "values": {"filled_shells": {"Ga 4s": {"electrons_per_atom": 1.2, "centre_eV": -6.78, "lower_mark_eV": -8.3, "upper_mark_eV": -4.4}, "Ga 4p": {"electrons_per_atom": 2.6, "centre_eV": -2.63, "lower_mark_eV": -5.6, "upper_mark_eV": -1.4}, "Ti 3d": {"electrons_per_atom": 2.7, "centre_eV": -2.27, "lower_mark_eV": -6.0, "upper_mark_eV": -0.4}, "N 2p": {"electrons_per_atom": 4.1, "centre_eV": -5.51, "lower_mark_eV": -6.7, "upper_mark_eV": -4.4}}, "states_at_the_fermi_level_per_eV_per_atom": 0.51, "mean_states_per_eV_per_atom_in_ranges_from_the_fermi_level": {"−1.5 to 0 eV": 0.65, "−0.3 to 0 eV": 0.53, "0 to 0.3 eV": 0.49, "0 to 1.5 eV": 0.72}, "shares_at_the_fermi_level_percent": {"Ti 3d": 89, "N 2p": 4, "Ga 4p": 1, "the rest": 6}, "states_at_the_fermi_level_per_eV_per_atom_of_its_element": {"Ga 4s": 0.01, "Ga 4p": 0.08, "Ti 3d": 0.74, "N 2p": 0.059}}, "ground_state": {"method": "r²SCAN", "program": "our DFT code", "energy_above_hull_meV_per_atom": 49, "magnetic_order": "none"}, "notes_on_the_results": {"notes": ["Within 1.5 eV of the Fermi level the density of states, per eV and atom and averaged over about 0.1 eV, is highest (1.16) at +1.40 eV. Within 1.5 eV of the Fermi level it is lowest (0.46) at +0.10 eV.", "The remaining notes are on the crystal's structure and ground state.", "The crystal's relaxation began in space group C2/m with 13 atoms in the primitive cell, and ended within 0.03 Å of the higher symmetry of space group I4/m."]}, "run_times": {"this_property": ["Our DFT code, r²SCAN single point with density of states (13 atoms, 12×12×12 k-mesh, 23×23×23 k-mesh for the density of states): 3.0 min on 16 vCPUs (AMD EPYC)."]}}